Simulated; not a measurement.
{"series": "Ions by the loss of Cl from TiCp₄₋ₙClₙ, in the gas", "what_changes": "the number of Cp ligands that Cl replaces, n", "about": "These values are gathered from the members' own records, and the series may have further members that aren't given here. A pair of members is compared in the methods that have both. The methods disagree on it if two put it in opposite orders, each by more than any stated margin, and it's otherwise too close to tell if one is within that margin. Signs are counted likewise. A percentage is null where the mean size is within the margin. Agreement between methods doesn't show that they're right.", "quantities": [{"quantity": "the threshold at 0 K of dissociative attachment, with the electron on what is lost, in eV", "methods_and_checks": ["A threshold is the least energy that an electron has to bring for the parts at rest, with no barrier or resonance calculated, and a negative one means that the step gives out energy. Single points in PySCF, in a triple-zeta basis with diffuse functions (quadruple zeta for CCSD(T)), on ωB97X-D3(BJ) structures, with a shared spin–orbit shift and, unless the value is vertical, zero-point energy. A member may never have been made. Each ion has the lowest form that any start reached. Other isomers weren't searched for, and may lie lower. Thresholds of attachment aren't checked against measurements."], "members": [{"member": "e⁻ + TiCp2Cl2 → TiCp2Cl + Cl⁻", "ωB97M-V": -0.63, "PBE0-D3(BJ)": -0.44, "r²SCAN-D4": -0.25, "B2GP-PLYP-D3(BJ)": 0.02}, {"member": "e⁻ + TiCpCl3 → TiCpCl2 + Cl⁻", "ωB97M-V": -0.19, "PBE0-D3(BJ)": 0.03, "r²SCAN-D4": 0.29, "B2GP-PLYP-D3(BJ)": 0.33}, {"member": "e⁻ + TiCl4 → TiCl3 + Cl⁻", "note": "ωB97M-V is 0.41 eV from CCSD(T) for this value, so the main value is unsure. CCSD(T) is unsure, since its triples move it by 0.64 eV for this value.", "ωB97M-V": 0.03, "PBE0-D3(BJ)": 0.27, "r²SCAN-D4": 0.58, "B2GP-PLYP-D3(BJ)": 0.51, "CCSD(T)": 0.44}], "agreement": {"margin": 0.05, "all methods": {"on_each_member's_sign": {"agree": 0, "disagree": 1, "too_close_to_tell": 2}, "on_each_pair's_order": {"agree": 3, "disagree": 0}}, "PBE0-D3(BJ) against ωB97M-V": {"on_each_member's_sign": {"agree": 1, "disagree": 0, "too_close_to_tell": 2}, "on_each_pair's_order": {"agree": 3, "disagree": 0}, "mean_difference": 0.217, "mean_absolute_difference_as_percent_of_the_mean_size": 76.5, "mean_absolute_difference_in_changes_between_members_as_percent_of_their_mean_size": 7.6}, "r²SCAN-D4 against ωB97M-V": {"on_each_member's_sign": {"agree": 1, "disagree": 1, "too_close_to_tell": 1}, "on_each_pair's_order": {"agree": 3, "disagree": 0}, "mean_difference": 0.47, "mean_absolute_difference_as_percent_of_the_mean_size": 165.9, "mean_absolute_difference_in_changes_between_members_as_percent_of_their_mean_size": 25.8}, "B2GP-PLYP-D3(BJ) against ωB97M-V": {"on_each_member's_sign": {"agree": 0, "disagree": 1, "too_close_to_tell": 2}, "on_each_pair's_order": {"agree": 3, "disagree": 0}, "mean_difference": 0.55, "mean_absolute_difference_as_percent_of_the_mean_size": 194.1, "mean_absolute_difference_in_changes_between_members_as_percent_of_their_mean_size": 25.8}}}, {"quantity": "the threshold at 0 K of dissociative ionisation, in eV", "methods_and_checks": ["A threshold is the least energy that an electron has to bring for the parts at rest, with no barrier or resonance calculated, and a negative one means that the step gives out energy. Single points in PySCF, in a triple-zeta basis with diffuse functions (quadruple zeta for CCSD(T)), on ωB97X-D3(BJ) structures, with a shared spin–orbit shift and, unless the value is vertical, zero-point energy. A member may never have been made. Each ion has the lowest form that any start reached. Other isomers weren't searched for, and may lie lower. The check that follows covers only the members that are marked as within it. On 16 measured thresholds of dissociative ionisation (of halomethanes, three hydrides and three carbonyls), ωB97M-V is off by a mean of 0.25 eV (2.1%), which passes the limit of 3% that was set beforehand, as do its trends."], "members": [{"member": "e⁻ + TiCp2Cl2 → TiCp2Cl⁺ + Cl + 2 e⁻", "ωB97M-V": 9.86, "PBE0-D3(BJ)": 9.84, "r²SCAN-D4": 9.97, "B2GP-PLYP-D3(BJ)": 9.94}, {"member": "e⁻ + TiCpCl3 → TiCpCl2⁺ + Cl + 2 e⁻", "ωB97M-V": 11.29, "PBE0-D3(BJ)": 11.28, "r²SCAN-D4": 11.4, "B2GP-PLYP-D3(BJ)": 11.33}, {"member": "e⁻ + TiCl4 → TiCl3⁺ + Cl + 2 e⁻", "ωB97M-V": 12.79, "PBE0-D3(BJ)": 12.77, "r²SCAN-D4": 12.82, "B2GP-PLYP-D3(BJ)": 12.77, "CCSD(T)": 12.82}], "agreement": {"margin": 0.05, "all methods": {"on_each_member's_sign": {"agree": 3, "disagree": 0}, "on_each_pair's_order": {"agree": 3, "disagree": 0}}, "PBE0-D3(BJ) against ωB97M-V": {"on_each_member's_sign": {"agree": 3, "disagree": 0}, "on_each_pair's_order": {"agree": 3, "disagree": 0}, "mean_difference": -0.0167, "mean_absolute_difference_as_percent_of_the_mean_size": 0.1, "mean_absolute_difference_in_changes_between_members_as_percent_of_their_mean_size": 0.3}, "r²SCAN-D4 against ωB97M-V": {"on_each_member's_sign": {"agree": 3, "disagree": 0}, "on_each_pair's_order": {"agree": 3, "disagree": 0}, "mean_difference": 0.0833, "mean_absolute_difference_as_percent_of_the_mean_size": 0.7, "mean_absolute_difference_in_changes_between_members_as_percent_of_their_mean_size": 2.7}, "B2GP-PLYP-D3(BJ) against ωB97M-V": {"on_each_member's_sign": {"agree": 3, "disagree": 0}, "on_each_pair's_order": {"agree": 3, "disagree": 0}, "mean_difference": 0.0333, "mean_absolute_difference_as_percent_of_the_mean_size": 0.4, "mean_absolute_difference_in_changes_between_members_as_percent_of_their_mean_size": 3.4}}}, {"quantity": "the threshold at 0 K of dissociative attachment, with the electron on what remains, in eV", "methods_and_checks": ["A threshold is the least energy that an electron has to bring for the parts at rest, with no barrier or resonance calculated, and a negative one means that the step gives out energy. Single points in PySCF, in a triple-zeta basis with diffuse functions (quadruple zeta for CCSD(T)), on ωB97X-D3(BJ) structures, with a shared spin–orbit shift and, unless the value is vertical, zero-point energy. A member may never have been made. Each ion has the lowest form that any start reached. Other isomers weren't searched for, and may lie lower. Thresholds of attachment aren't checked against measurements."], "members": [{"member": "e⁻ + TiCp2Cl2 → TiCp2Cl⁻ + Cl", "ωB97M-V": 2.11, "PBE0-D3(BJ)": 2.3, "r²SCAN-D4": 2.56, "B2GP-PLYP-D3(BJ)": 2.93}, {"member": "e⁻ + TiCpCl3 → TiCpCl2⁻ + Cl", "ωB97M-V": 1.84, "PBE0-D3(BJ)": 2.11, "r²SCAN-D4": 2.5, "B2GP-PLYP-D3(BJ)": 2.51}, {"member": "e⁻ + TiCl4 → TiCl3⁻ + Cl", "note": "ωB97M-V is 0.57 eV from CCSD(T) for this value, so the main value is unsure. CCSD(T) is unsure, since its triples move it by 1.02 eV for this value.", "ωB97M-V": 1.43, "PBE0-D3(BJ)": 1.76, "r²SCAN-D4": 2.32, "B2GP-PLYP-D3(BJ)": 2.01, "CCSD(T)": 2.0}], "agreement": {"margin": 0.05, "all methods": {"on_each_member's_sign": {"agree": 3, "disagree": 0}, "on_each_pair's_order": {"agree": 3, "disagree": 0}}, "PBE0-D3(BJ) against ωB97M-V": {"on_each_member's_sign": {"agree": 3, "disagree": 0}, "on_each_pair's_order": {"agree": 3, "disagree": 0}, "mean_difference": 0.263, "mean_absolute_difference_as_percent_of_the_mean_size": 14.7, "mean_absolute_difference_in_changes_between_members_as_percent_of_their_mean_size": 20.6}, "r²SCAN-D4 against ωB97M-V": {"on_each_member's_sign": {"agree": 3, "disagree": 0}, "on_each_pair's_order": {"agree": 3, "disagree": 0}, "mean_difference": 0.667, "mean_absolute_difference_as_percent_of_the_mean_size": 37.2, "mean_absolute_difference_in_changes_between_members_as_percent_of_their_mean_size": 64.7}, "B2GP-PLYP-D3(BJ) against ωB97M-V": {"on_each_member's_sign": {"agree": 3, "disagree": 0}, "on_each_pair's_order": {"agree": 3, "disagree": 0}, "mean_difference": 0.69, "mean_absolute_difference_as_percent_of_the_mean_size": 38.5, "mean_absolute_difference_in_changes_between_members_as_percent_of_their_mean_size": 35.3}}}]}